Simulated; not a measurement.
{"series": "Ions by the loss of H from GeHX2, in the gas", "what_changes": "the ligand X", "about": "These values are gathered from the members' own records, and the series may have further members that aren't given here. A pair of members is compared in the methods that have both. The methods disagree on it if two put it in opposite orders, each by more than any stated margin, and it's otherwise too close to tell if one is within that margin. Signs are counted likewise. A percentage is null where the mean size is within the margin. Agreement between methods doesn't show that they're right.", "quantities": [{"quantity": "the threshold at 0 K of dissociative attachment, with the electron on what is lost, in eV", "methods_and_checks": ["A threshold is the least energy that an electron has to bring for the parts at rest, with no barrier or resonance calculated, and a negative one means that the step gives out energy. Single points in PySCF, in a triple-zeta basis with diffuse functions (quadruple zeta for CCSD(T)), on ωB97X-D3(BJ) structures, with a shared spin–orbit shift and, unless the value is vertical, zero-point energy. A member may never have been made. Each ion has the lowest form that any start reached. Other isomers weren't searched for, and may lie lower. Thresholds of attachment aren't checked against measurements."], "members": [{"member": "e⁻ + GeHMe2 → GeMe2 + H⁻ (X = Me)", "note": "GeMe2 keeps 1 imaginary mode, of up to 65i cm⁻¹, which pushing the atoms that way didn't remove.", "ωB97M-V": 1.46, "PBE0-D3(BJ)": 1.72, "r²SCAN-D4": 1.75, "B2GP-PLYP-D3(BJ)": 1.75, "CCSD(T)": 1.57}, {"member": "e⁻ + GeHEt2 → GeEt2 + H⁻ (X = Et)", "ωB97M-V": 1.5, "PBE0-D3(BJ)": 1.75, "r²SCAN-D4": 1.78, "B2GP-PLYP-D3(BJ)": 1.77, "CCSD(T)": 1.61}, {"member": "e⁻ + GeHF2 → GeF2 + H⁻ (X = F)", "ωB97M-V": 0.17, "PBE0-D3(BJ)": 0.45, "r²SCAN-D4": 0.47, "B2GP-PLYP-D3(BJ)": 0.46, "CCSD(T)": 0.28}, {"member": "e⁻ + GeHCl2 → GeCl2 + H⁻ (X = Cl)", "ωB97M-V": 0.47, "PBE0-D3(BJ)": 0.71, "r²SCAN-D4": 0.72, "B2GP-PLYP-D3(BJ)": 0.73, "CCSD(T)": 0.57}, {"member": "e⁻ + GeHBr2 → GeBr2 + H⁻ (X = Br)", "ωB97M-V": 0.55, "PBE0-D3(BJ)": 0.77, "r²SCAN-D4": 0.78, "B2GP-PLYP-D3(BJ)": 0.78, "CCSD(T)": 0.64}, {"member": "e⁻ + GeHI2 → GeI2 + H⁻ (X = I)", "ωB97M-V": 0.71, "PBE0-D3(BJ)": 0.9, "r²SCAN-D4": 0.91, "B2GP-PLYP-D3(BJ)": 0.91, "CCSD(T)": 0.78}, {"member": "e⁻ + GeH(NH2)2 → Ge(NH2)2 + H⁻ (X = NH2, amido)", "ωB97M-V": 0.35, "PBE0-D3(BJ)": 0.62, "r²SCAN-D4": 0.62, "B2GP-PLYP-D3(BJ)": 0.6, "CCSD(T)": 0.44}, {"member": "e⁻ + GeH(NMe2)2 → Ge(NMe2)2 + H⁻ (X = NMe2, dimethylamido)", "ωB97M-V": 0.5, "PBE0-D3(BJ)": 0.76, "r²SCAN-D4": 0.76, "B2GP-PLYP-D3(BJ)": 0.73, "CCSD(T)": 0.56}, {"member": "e⁻ + GeH(OH)2 → Ge(OH)2 + H⁻ (X = OH, hydroxo)", "ωB97M-V": 0.24, "PBE0-D3(BJ)": 0.52, "r²SCAN-D4": 0.52, "B2GP-PLYP-D3(BJ)": 0.51, "CCSD(T)": 0.34}, {"member": "e⁻ + GeH(OMe)2 → Ge(OMe)2 + H⁻ (X = OMe, methoxo)", "ωB97M-V": 0.26, "PBE0-D3(BJ)": 0.52, "r²SCAN-D4": 0.53, "B2GP-PLYP-D3(BJ)": 0.51, "CCSD(T)": 0.34}], "agreement": {"margin": 0.05, "all methods": {"on_each_member's_sign": {"agree": 10, "disagree": 0}, "on_each_pair's_order": {"agree": 38, "disagree": 0, "too_close_to_tell": 7}}, "PBE0-D3(BJ) against ωB97M-V": {"on_each_member's_sign": {"agree": 10, "disagree": 0}, "on_each_pair's_order": {"agree": 41, "disagree": 0, "too_close_to_tell": 4}, "mean_difference": 0.251, "mean_absolute_difference_as_percent_of_the_mean_size": 40.4, "mean_absolute_difference_in_changes_between_members_as_percent_of_their_mean_size": 6.0}, "r²SCAN-D4 against ωB97M-V": {"on_each_member's_sign": {"agree": 10, "disagree": 0}, "on_each_pair's_order": {"agree": 40, "disagree": 0, "too_close_to_tell": 5}, "mean_difference": 0.263, "mean_absolute_difference_as_percent_of_the_mean_size": 42.4, "mean_absolute_difference_in_changes_between_members_as_percent_of_their_mean_size": 6.5}, "B2GP-PLYP-D3(BJ) against ωB97M-V": {"on_each_member's_sign": {"agree": 10, "disagree": 0}, "on_each_pair's_order": {"agree": 38, "disagree": 0, "too_close_to_tell": 7}, "mean_difference": 0.254, "mean_absolute_difference_as_percent_of_the_mean_size": 40.9, "mean_absolute_difference_in_changes_between_members_as_percent_of_their_mean_size": 6.4}, "CCSD(T) against ωB97M-V": {"on_each_member's_sign": {"agree": 10, "disagree": 0}, "on_each_pair's_order": {"agree": 41, "disagree": 0, "too_close_to_tell": 4}, "mean_difference": 0.092, "mean_absolute_difference_as_percent_of_the_mean_size": 14.8, "mean_absolute_difference_in_changes_between_members_as_percent_of_their_mean_size": 3.9}}}, {"quantity": "the threshold at 0 K of dissociative ionisation, in eV", "methods_and_checks": ["A threshold is the least energy that an electron has to bring for the parts at rest, with no barrier or resonance calculated, and a negative one means that the step gives out energy. Single points in PySCF, in a triple-zeta basis with diffuse functions (quadruple zeta for CCSD(T)), on ωB97X-D3(BJ) structures, with a shared spin–orbit shift and, unless the value is vertical, zero-point energy. A member may never have been made. Each ion has the lowest form that any start reached. Other isomers weren't searched for, and may lie lower. The check that follows covers only the members that are marked as within it. On 16 measured thresholds of dissociative ionisation (of halomethanes, three hydrides and three carbonyls), ωB97M-V is off by a mean of 0.25 eV (2.1%), which passes the limit of 3% that was set beforehand, as do its trends."], "members": [{"member": "e⁻ + GeHMe2 → GeMe2⁺ + H + 2 e⁻ (X = Me)", "ωB97M-V": 10.06, "PBE0-D3(BJ)": 10.04, "r²SCAN-D4": 10.15, "B2GP-PLYP-D3(BJ)": 10.06, "CCSD(T)": 10.25}, {"member": "e⁻ + GeHEt2 → GeEt2⁺ + H + 2 e⁻ (X = Et)", "ωB97M-V": 9.83, "PBE0-D3(BJ)": 9.76, "r²SCAN-D4": 9.87, "B2GP-PLYP-D3(BJ)": 9.81, "CCSD(T)": 10.02}, {"member": "e⁻ + GeHF2 → GeF2⁺ + H + 2 e⁻ (X = F)", "ωB97M-V": 12.47, "PBE0-D3(BJ)": 12.46, "r²SCAN-D4": 12.52, "B2GP-PLYP-D3(BJ)": 12.47, "CCSD(T)": 12.59}, {"member": "e⁻ + GeHCl2 → GeCl2⁺ + H + 2 e⁻ (X = Cl)", "ωB97M-V": 11.36, "PBE0-D3(BJ)": 11.32, "r²SCAN-D4": 11.4, "B2GP-PLYP-D3(BJ)": 11.32, "CCSD(T)": 11.45}, {"member": "e⁻ + GeHBr2 → GeBr2⁺ + H + 2 e⁻ (X = Br)", "ωB97M-V": 10.95, "PBE0-D3(BJ)": 10.89, "r²SCAN-D4": 10.96, "B2GP-PLYP-D3(BJ)": 10.87, "CCSD(T)": 11.02}, {"member": "e⁻ + GeHI2 → GeI2⁺ (rearranged) + H + 2 e⁻ (X = I)", "note": "GeI2⁺ has 1 new I–I contact at a bonding distance (3.13 Å). So this value isn't comparable with an intact ion's.", "ωB97M-V": 10.38, "PBE0-D3(BJ)": 10.3, "r²SCAN-D4": 10.42, "B2GP-PLYP-D3(BJ)": 10.26, "CCSD(T)": 10.43}, {"member": "e⁻ + GeH(NH2)2 → Ge(NH2)2⁺ + H + 2 e⁻ (X = NH2, amido)", "ωB97M-V": 9.8, "PBE0-D3(BJ)": 9.75, "r²SCAN-D4": 9.8, "B2GP-PLYP-D3(BJ)": 9.76, "CCSD(T)": 9.89}, {"member": "e⁻ + GeH(NMe2)2 → Ge(NMe2)2⁺ + H + 2 e⁻ (X = NMe2, dimethylamido)", "ωB97M-V": 8.62, "PBE0-D3(BJ)": 8.55, "r²SCAN-D4": 8.56, "B2GP-PLYP-D3(BJ)": 8.56, "CCSD(T)": 8.71}, {"member": "e⁻ + GeH(OH)2 → Ge(OH)2⁺ + H + 2 e⁻ (X = OH, hydroxo)", "ωB97M-V": 10.72, "PBE0-D3(BJ)": 10.68, "r²SCAN-D4": 10.72, "B2GP-PLYP-D3(BJ)": 10.7, "CCSD(T)": 10.84}, {"member": "e⁻ + GeH(OMe)2 → Ge(OMe)2⁺ (rearranged) + H + 2 e⁻ (X = OMe, methoxo)", "note": "Ge(OMe)2⁺ has 1 stretched or broken C–H bond (2.29 Å) and 1 new O–H contact at a bonding distance (0.98 Å). So this value isn't comparable with an intact ion's.", "ωB97M-V": 9.89, "PBE0-D3(BJ)": 9.91, "r²SCAN-D4": 10.03, "B2GP-PLYP-D3(BJ)": 9.92, "CCSD(T)": 10.08}], "agreement": {"margin": 0.05, "all methods": {"on_each_member's_sign": {"agree": 10, "disagree": 0}, "on_each_pair's_order": {"agree": 44, "disagree": 0, "too_close_to_tell": 1}}, "PBE0-D3(BJ) against ωB97M-V": {"on_each_member's_sign": {"agree": 10, "disagree": 0}, "on_each_pair's_order": {"agree": 44, "disagree": 0, "too_close_to_tell": 1}, "mean_difference": -0.042, "mean_absolute_difference_as_percent_of_the_mean_size": 0.4, "mean_absolute_difference_in_changes_between_members_as_percent_of_their_mean_size": 3.0}, "r²SCAN-D4 against ωB97M-V": {"on_each_member's_sign": {"agree": 10, "disagree": 0}, "on_each_pair's_order": {"agree": 44, "disagree": 0, "too_close_to_tell": 1}, "mean_difference": 0.035, "mean_absolute_difference_as_percent_of_the_mean_size": 0.5, "mean_absolute_difference_in_changes_between_members_as_percent_of_their_mean_size": 5.1}, "B2GP-PLYP-D3(BJ) against ωB97M-V": {"on_each_member's_sign": {"agree": 10, "disagree": 0}, "on_each_pair's_order": {"agree": 44, "disagree": 0, "too_close_to_tell": 1}, "mean_difference": -0.035, "mean_absolute_difference_as_percent_of_the_mean_size": 0.4, "mean_absolute_difference_in_changes_between_members_as_percent_of_their_mean_size": 4.2}, "CCSD(T) against ωB97M-V": {"on_each_member's_sign": {"agree": 10, "disagree": 0}, "on_each_pair's_order": {"agree": 44, "disagree": 0, "too_close_to_tell": 1}, "mean_difference": 0.12, "mean_absolute_difference_as_percent_of_the_mean_size": 1.2, "mean_absolute_difference_in_changes_between_members_as_percent_of_their_mean_size": 5.0}}}, {"quantity": "the threshold at 0 K of dissociative attachment, with the electron on what remains, in eV", "methods_and_checks": ["A threshold is the least energy that an electron has to bring for the parts at rest, with no barrier or resonance calculated, and a negative one means that the step gives out energy. Single points in PySCF, in a triple-zeta basis with diffuse functions (quadruple zeta for CCSD(T)), on ωB97X-D3(BJ) structures, with a shared spin–orbit shift and, unless the value is vertical, zero-point energy. A member may never have been made. Each ion has the lowest form that any start reached. Other isomers weren't searched for, and may lie lower. Thresholds of attachment aren't checked against measurements."], "members": [{"member": "e⁻ + GeHMe2 → GeMe2⁻ + H (X = Me)", "ωB97M-V": 1.76, "PBE0-D3(BJ)": 1.73, "r²SCAN-D4": 1.74, "B2GP-PLYP-D3(BJ)": 1.76, "CCSD(T)": 1.76}, {"member": "e⁻ + GeHEt2 → GeEt2⁻ + H (X = Et)", "ωB97M-V": 1.69, "PBE0-D3(BJ)": 1.66, "r²SCAN-D4": 1.66, "B2GP-PLYP-D3(BJ)": 1.69, "CCSD(T)": 1.68}, {"member": "e⁻ + GeHF2 → GeF2⁻ + H (X = F)", "ωB97M-V": 0.22, "PBE0-D3(BJ)": 0.21, "r²SCAN-D4": 0.29, "B2GP-PLYP-D3(BJ)": 0.24, "CCSD(T)": 0.29}, {"member": "e⁻ + GeHCl2 → GeCl2⁻ + H (X = Cl)", "ωB97M-V": -0.19, "PBE0-D3(BJ)": -0.18, "r²SCAN-D4": -0.12, "B2GP-PLYP-D3(BJ)": -0.19, "CCSD(T)": -0.14}, {"member": "e⁻ + GeHBr2 → GeBr2⁻ + H (X = Br)", "ωB97M-V": -0.3, "PBE0-D3(BJ)": -0.3, "r²SCAN-D4": -0.24, "B2GP-PLYP-D3(BJ)": -0.3, "CCSD(T)": -0.28}, {"member": "e⁻ + GeHI2 → GeI2⁻ + H (X = I)", "ωB97M-V": -0.43, "PBE0-D3(BJ)": -0.42, "r²SCAN-D4": -0.35, "B2GP-PLYP-D3(BJ)": -0.41, "CCSD(T)": -0.39}, {"member": "e⁻ + GeH(NMe2)2 → Ge(NMe2)2⁻ + H (X = NMe2, dimethylamido)", "ωB97M-V": 1.24, "PBE0-D3(BJ)": 1.23, "r²SCAN-D4": 1.26, "B2GP-PLYP-D3(BJ)": 1.24, "CCSD(T)": 1.24}, {"member": "e⁻ + GeH(OH)2 → Ge(OH)2⁻ + H (X = OH, hydroxo)", "ωB97M-V": 0.97, "PBE0-D3(BJ)": 0.96, "r²SCAN-D4": 1.02, "B2GP-PLYP-D3(BJ)": 0.98, "CCSD(T)": 1.01}, {"member": "e⁻ + GeH(OMe)2 → Ge(OMe)2⁻ + H (X = OMe, methoxo)", "ωB97M-V": 0.82, "PBE0-D3(BJ)": 0.8, "r²SCAN-D4": 0.86, "B2GP-PLYP-D3(BJ)": 0.85, "CCSD(T)": 0.86}], "agreement": {"margin": 0.05, "all methods": {"on_each_member's_sign": {"agree": 9, "disagree": 0}, "on_each_pair's_order": {"agree": 36, "disagree": 0}}, "PBE0-D3(BJ) against ωB97M-V": {"on_each_member's_sign": {"agree": 9, "disagree": 0}, "on_each_pair's_order": {"agree": 36, "disagree": 0}, "mean_difference": -0.01, "mean_absolute_difference_as_percent_of_the_mean_size": 1.7, "mean_absolute_difference_in_changes_between_members_as_percent_of_their_mean_size": 1.7}, "r²SCAN-D4 against ωB97M-V": {"on_each_member's_sign": {"agree": 9, "disagree": 0}, "on_each_pair's_order": {"agree": 36, "disagree": 0}, "mean_difference": 0.0378, "mean_absolute_difference_as_percent_of_the_mean_size": 5.8, "mean_absolute_difference_in_changes_between_members_as_percent_of_their_mean_size": 4.5}, "B2GP-PLYP-D3(BJ) against ωB97M-V": {"on_each_member's_sign": {"agree": 9, "disagree": 0}, "on_each_pair's_order": {"agree": 36, "disagree": 0}, "mean_difference": 0.00889, "mean_absolute_difference_as_percent_of_the_mean_size": 1.0, "mean_absolute_difference_in_changes_between_members_as_percent_of_their_mean_size": 1.3}, "CCSD(T) against ωB97M-V": {"on_each_member's_sign": {"agree": 9, "disagree": 0}, "on_each_pair's_order": {"agree": 36, "disagree": 0}, "mean_difference": 0.0278, "mean_absolute_difference_as_percent_of_the_mean_size": 3.5, "mean_absolute_difference_in_changes_between_members_as_percent_of_their_mean_size": 3.1}}}]}